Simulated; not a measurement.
{"formula": "Sc2MgCo", "space_group": "P4/mmm", "property": "magnetic moments under pressure", "method": {"name": "r²SCAN, from cells of slightly less and more volume with the shape and atoms relaxed, at 0 K", "program": "dft", "known_error": "In our tests of r²SCAN on three strongly magnetic metals, the net moment's fall with pressure was within 12% of the measured one in two of them, but three times too small in YFe₂, and in 29 crystals whose d ln m/d ln V was 1 or more, another meta-GGA found no magnetic order in half, and typically differed by a factor of two in the rest."}, "notes": ["The remaining notes are on the crystal's structure and ground state.", "r²SCAN can give a metal moments that are too large, or that the real one lacks, and can choose the wrong order."], "values": {"log_moment_slope_with_log_volume": 0.82, "hydrostatic_bulk_modulus_GPa": 64.4}, "structure": {"cell": {"a": 3.195, "c": 7.747}, "sites": [["Sc", "2g", 0, 0, 0.3048], ["Mg", "1c", 0.5, 0.5, 0], ["Co", "1d", 0.5, 0.5, 0.5]], "relaxed_in": "r²SCAN", "starting_structure": "a guess, made by putting other elements into another crystal's structure, and relaxing or resizing it with learned potentials"}, "ground_state": {"method": "r²SCAN", "program": "dft", "energy_above_hull_meV_per_atom": 0, "magnetic_order": "ferromagnetic"}, "notes_on_the_results": {"notes": ["With 2% less and more volume (steps of 0.02 in ln V), and the shape and atoms relaxed, in the same magnetic order, the pressure changes by +1.34 and −1.24 GPa, which is a bulk modulus of 64.4 GPa. Each 1% of volume changes a by 0.27% and c by 0.45%.", "The integral of the spin density's size, which is 0.58 μB per atom, changes by −1.66% when squeezed and by +1.64% when stretched, so d ln m/d ln V is 0.82. The net moment changes by −0.001 and +0.001 μB per formula unit."]}, "run_times": {"this_property": ["r²SCAN relaxation in a fixed cell, 5 runs (4 atoms, 2,700 k-points, spin-polarised): from 14 s (1 step) to 25 s (3 steps) on 16 vCPUs (AMD EPYC), summing to 91 s."]}}